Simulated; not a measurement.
{"formula": "Ba2DySbO6", "space_group": "Fm-3m", "property": "point defect", "of": {"defect": "N on O's site"}, "method": {"name": "DD-RSH-CAM supercell at one k-point, with the atoms held where r²SCAN left them after a search in PBEsol, and corrected for its size", "program": "Our DFT code for the hybrid's energies, with VASP 6.6.1 for the search and the defect's orbitals, our DFT code for the band gap and the permittivities, and pydefect 0.10.1 for the correction", "known_error": "Four deep acceptors' levels were 0.4 to 1.2 eV deeper than measured. Those checks against measurement, and any on this hybrid's levels in the notes, took its energies from VASP, and weren't repeated with our DFT code's, which are used here."}, "notes": ["Charges from +1 to −1 were calculated, in a supercell of 60 atoms whose images lie 10.3 Å apart. There, at one mean-value k-point, away from Γ, VASP relaxed ten defect structures with PBEsol, and then, with r²SCAN, the best at each charge that the defect held. A relaxation stops, often at its first step in the second functional, once it is predicted to gain under 4 meV more in the first or 8 meV in the second, and that gain is counted. One that runs out of steps may have up to 50 meV left. The size correction (after Kumagai and Oba) uses a static permittivity of 22.", "Each charge's spin was chosen at a k-point that splits degenerate levels, and in PBEsol unless another came close there, so a higher one may be the true one. Only the nearest neighbours are listed, so longer bonds may be left out.", "In our tests on nine oxides of Zn, Cd or main-group metals, DD-RSH-CAM's gap was always wider than the measured one, by 0.7 eV on average. So this gap may be too wide, and levels may lie nearer one edge or both than is given.", "The remaining notes are on the crystal's structure and ground state.", "Dy is calculated as trivalent, with its 4f electrons held in the core, so their moment and levels are left out. Its PAW file is pslibrary's, regenerated with an added f projector that was set by agreement with VASP.", "The gap in r²SCAN is usually too narrow, but the 4f levels that are left out, above all Pr's and Tb's, can really lie inside a wide gap, and make the real one narrower still.", "The ground state's values with spin–orbit coupling are our DFT code's without it, plus the changes that VASP finds in r²SCAN, since our DFT code can't add it with our PAW files that hold 4f electrons in the core."], "caution": "Some of these results are doubtful; see the notes after them.", "structure": {"cell": {"a": 8.434}, "sites": [["Ba", "8c", 0.25, 0.25, 0.25], ["Dy", "4a", 0, 0, 0], ["Sb", "4b", 0.5, 0.5, 0.5], ["O", "24e", 0.2639, 0, 0]], "relaxed_in": "r²SCAN", "starting_structure": "a measured one from the Crystallography Open Database"}, "values": {"host_band_gap_eV": 7.07, "stable_charges": [1, 0, -1], "transition_levels": [{"charges": "+1/0", "above_valence_band_eV": 2.36, "below_conduction_band_eV": 4.71}, {"charges": "0/-1", "above_valence_band_eV": 3.32, "below_conduction_band_eV": 3.75}]}, "ground_state": {"method": "r²SCAN", "program": "our DFT code", "energy_above_hull_meV_per_atom": 0, "magnetic_order_without_4f_moments": "none"}, "notes_on_the_results": {"notes": ["VASP then ran DD-RSH-CAM on three of the defect's structures and on the perfect cell, with the atoms held. Those are the states that were stable in r²SCAN or might become so, and the hybrid hasn't tested any other charge. The valence-band top is the perfect cell's highest level, moved by r²SCAN's step from its k-point to the true top, and the gap of 7.1 eV is DD-RSH-CAM's by our DFT code. These values leave out spin–orbit coupling, which hardly changes the ground state's gap. The 4f electrons of Dy are held in the core, so any band edge, level or trapping that they would bring is left out. DD-RSH-CAM's share of exact exchange falls from 100% at short range to 25% at long range, which is the inverse of the crystal's electronic permittivity, and is half way between at 0.3 Å. Our DFT code then ran each of VASP's DD-RSH-CAM supercells again, with its own PAW files, starting from VASP's spins, and sought no other spin. The hybrid's energies and forces, the potentials for its size corrections and the perfect cell's levels are all our DFT code's. VASP's runs give only the shapes and heights of the defect's orbitals, which decide whether a state counts, and the atoms' shares of the spin.", "As the Fermi level rises through the gap, the defect's charge goes from +1 to 0, then −1. (+1/0) lies 2.36 eV above the valence-band top and 4.71 eV below the conduction-band bottom. (0/−1) lies 3.32 eV above the valence-band top and 3.75 eV below the conduction-band bottom.", "Counting from the valence-band top, the study from r²SCAN's energies, in HSE06's gap of 5.6 eV, has (+1/0) at 1.32 eV; (0/−1) at 2.24 eV. That puts (+1/0) 4.31 eV and (0/−1) 3.40 eV below HSE06's conduction-band bottom. That study's figures are by VASP.", "At a charge of −1, it has 1 Sb at 1.98 Å and 1 Dy at 2.19 Å, where O had 1 Sb at 1.99 Å and 1 Dy at 2.23 Å. At a charge of 0, with one unpaired electron and 79% of the atoms' spin on one N, it has 1 Sb at 2.03 Å and 1 Dy at 2.30 Å, where O had 1 Sb at 1.99 Å and 1 Dy at 2.23 Å. At a charge of +1, with two unpaired electrons and 78% of the atoms' spin on one N, it has 1 Sb at 2.08 Å and 1 Dy at 2.38 Å, where O had 1 Sb at 1.99 Å and 1 Dy at 2.23 Å.", "At a charge of +1, DD-RSH-CAM leaves a force of 1.1 eV/Å, net of any in the perfect cell, on an atom, so that state might gain up to some tenths of an eV by relaxing."]}, "run_times": {"this_property": ["Our DFT code, r²SCAN DFPT permittivity and Born charges with their ground state (10 atoms, 4×4×4 k-mesh, 4×4×4 k-mesh for the field's response in a reduced basis, 8×8×8 k-mesh for the sum of the electric susceptibility): 97 s on 4 vCPUs (AMD EPYC).", "Our DFT code, RPA@r²SCAN dielectric matrix at one q-point with its ground state (10 atoms, 4 k-points, 1,346 empty bands, 150 eV screening cutoff): 17 s on 16 vCPUs (Intel Xeon).", "Our DFT code, DD-RSH-CAM single point (10 atoms, 4×4×4 k-mesh): 25 s on 16 vCPUs (Intel Xeon).", "Our DFT code, DD-RSH-CAM's screened stand-in single point with band energies (10 atoms, 4×4×4 k-mesh, bands at 1 k-point): 33 s on 16 vCPUs (Intel Xeon).", "Our DFT code, r²SCAN single point (10 atoms, 4×4×4 k-mesh): 7 s on 4 vCPUs (Intel Xeon Platinum 8488C).", "Our DFT code, HSE06 single point with band energies (10 atoms, 4×4×4 k-mesh, bands at 1 k-point): 17 s on 16 vCPUs (Intel Xeon).", "Our DFT code, r²SCAN single point with band energies (10 atoms, 5×5×5 k-mesh, bands at 4 k-points): 6 s on 4 vCPUs (Intel Xeon).", "Our DFT code, r²SCAN DFPT Γ-point phonons, permittivity and Born charges with their ground state (10 atoms, 4×4×4 k-mesh, 4×4×4 k-mesh for the field's response in a reduced basis, 8×8×8 k-mesh for the sum of the electric susceptibility): 5.1 min on 4 vCPUs (Intel Xeon 6975P-C).", "pydefect, finite-size charge corrections, 14 runs: 2 to 3 s each on 4 vCPUs (AMD EPYC), summing to 34 s.", "Our DFT code, DD-RSH-CAM single point of a supercell, 4 runs (60 atoms, 1 k-point): from 2.6 min to 34 min (spin-polarised) on 4 vCPUs (Intel Xeon), summing to 59 min.", "Its runs, timed or not, include those on the perfect crystal, and the semilocal search for the defect's structures."]}}